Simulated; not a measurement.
{"formula": "W3Al", "space_group": "Cmmm", "property": "optical response and colour of a metal", "method": {"name": "r²SCAN", "program": "dft", "known_error": "In our tests on 21 metals, its reflectance near 633 nm missed the measured one by 4 percentage points in the median, but by 19 to 28 in copper, TiN and AuAl₂, and in an earlier test by 38 in VN."}, "notes": ["The spectrum is that of independent particles, without local fields or spin–orbit coupling. The free electrons' damping isn't calculated, but taken as 0.1 eV. The transitions between bands are smeared by 0.1 eV, and their lifetimes, which would smooth peaks and dips, are left out.", "A reflectance is a flat surface's at normal incidence, and the colour is that of its mirror reflection in daylight. They and ε are means over polarisations. The film is free-standing and has that mean ε, and the sunlight is AM1.5G. The sphere is far smaller than the wavelength, and a value for a range is a mean over photon energy.", "The lowest plasmon is taken as the first energy at which ε₁ rises through zero with an ε₂ under 2, or under 5 if that zero is sharp. The strongest peak of energy loss can lie far higher. Over 8 eV ε₁ often grazes zero, so the plasmon can be many eV wide, and another zero could have counted. Its energy hasn't been tested against measurement."], "caution": "The crystal's structure or ground state is in some doubt; see the notes after the results.", "structure": {"cell": {"a": 3.194, "b": 4.468, "c": 8.738}, "sites": [["W", "2a", 0, 0, 0], ["W", "4l", 0, 0.5, 0.2532], ["Al", "2d", 0, 0, 0.5]], "relaxed_in": "r²SCAN", "starting_structure": "a calculated one from the Alexandria database"}, "values": {"unscreened_plasma_energy_of_free_electrons_eV": 5.41, "least_unscreened_plasma_energy_over_polarisations_eV": 4.55, "polarisation_of_plasmon_and_onset": "along b", "lowest_plasmon_eV": 23.98, "interband_onset_eV": null, "reflectance_percent": {"450 nm": 54, "550 nm": 58, "633 nm": 55, "650 nm": 55}, "permittivity_at_633_nm": {"ε1": 11, "ε2": 30}, "interband_ε2": {"0.5 eV": 34, "0.75 eV": 36, "1 eV": 26, "1.25 eV": 25, "1.5 eV": 25, "2 eV": 30, "3 eV": 19, "5 eV": 19}, "colour_CIELAB": {"L*": 80, "a*": -3, "b*": 3, "C*": 4}, "sunlight_absorbed_by_an_opaque_piece_percent": 42, "daylight_through_a_10_nm_film_percent": 14, "width_of_hyperbolic_range_eV": 0.0, "absorption_of_a_small_sphere_in_water_um2_per_um3": {"400 to 700 nm": 9.8, "700 to 1350 nm": 4.7}, "mean_interband_ε2_from_800_to_2500_nm": 29}, "ground_state": {"method": "r²SCAN", "program": "dft", "energy_above_hull_meV_per_atom": 83, "magnetic_order": "none"}, "notes_on_the_results": {"notes": ["The free electrons' plasma energy is 5.41 eV (5.6 along a, 6.0 along b and 4.5 along c). The plasmon is given for light polarised along b, where the crystal conducts best. That polarisation's ε₁ first rises through zero at 1.06 eV, but with an ε₂ of 32 that is too damped to count as a plasmon. The lowest zero that is sharp, or has little loss, is the plasmon at 23.98 eV.", "Up to 8 eV, the mean ε₂ of the transitions between bands has local peaks of 36 at 0.7 eV, 31 at 2.2 eV and 21 at 5.2 eV. For light polarised along b, the ε₂ of the transitions between bands is already over 1 at 0.3 eV, the lowest energy that is looked at, so no onset is given. A clear window, in which it stays under 1 just above the plasmon, is looked for only where the plasmon lies under 5 eV.", "At 633 nm, by axis, ε is 12 + 20i along a, 5.9 + 27i along b and 13 + 45i along c. Depending on the polarisation, it reflects 48% along a, 55% along b and 63% along c, a contrast of 14 points by the unrounded values.", "The absorption of a small sphere of it in water has no strong, clear peak between 0.5 and 5 eV, but rises to 26 μm² per μm³ by 5 eV. The sphere's plasmon needs ε₁ near −3.5 and a small ε₂.", "From 4.34 eV to 5.25 eV, ε₁ is negative for one polarisation and positive for another, and that is the widest of several such stretches. But to count as hyperbolic it has to be larger in size than ε₂ in both, and no such range is 0.05 eV wide. Within that stretch it comes nearest at 5.09 eV, where ε is 2.9 + 20i along a, 3.4 + 23i along b and −2.6 + 17i along c.", "The remaining notes are on the crystal's structure and ground state.", "The crystal lies 83 meV per atom above another structure of this formula, one built by analogy with a form of Mo₃Al, in space group Pm-3n."]}, "run_times": {"this_property": ["r²SCAN single point with independent-particle optics (4 atoms, 1,024 k-points, 60 bands, k·p interpolation between the k-points): 75 s on 4 vCPUs (Intel Xeon)."]}}